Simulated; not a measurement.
{"formula": "TbRu3B2", "space_group": "P6/mmm", "property": "optical response and colour of a metal", "method": {"name": "r²SCAN", "program": "our DFT code", "known_error": "In our tests on 21 metals, its reflectance near 633 nm missed the measured one by 4 percentage points in the median, but by 19 to 28 in copper, TiN and AuAl₂, and in an earlier test by 38 in VN."}, "notes": ["The spectrum is that of independent particles, without local fields or spin–orbit coupling. The free electrons' damping isn't calculated, but taken as 0.1 eV. The transitions between bands are smeared by 0.1 eV, and their lifetimes, which would smooth peaks and dips, are left out.", "A reflectance is a flat surface's at normal incidence, and the colour is that of its mirror reflection in daylight. They and ε are means over polarisations. The film is free-standing and has that mean ε, and the sunlight is AM1.5G. The sphere is far smaller than the wavelength, and a value for a range is a mean over photon energy. The dip is the lowest clear local minimum from 390 to 750 nm, and its place is only rough.", "The lowest plasmon is taken as the first energy at which ε₁ rises through zero with an ε₂ under 2, or under 5 if that zero is sharp. The strongest peak of energy loss can lie far higher. Over 8 eV ε₁ often grazes zero, so the plasmon can be many eV wide, and another zero could have counted. Its energy hasn't been tested against measurement."], "values": {"unscreened_plasma_energy_of_free_electrons_eV": 4.55, "least_unscreened_plasma_energy_over_polarisations_eV": 3.99, "polarisation_of_plasmon_and_onset": "along c", "lowest_plasmon_eV": 16.88, "interband_onset_eV": null, "reflectance_percent": {"450 nm": 44, "550 nm": 43, "633 nm": 59, "650 nm": 62}, "permittivity_at_633_nm": {"ε1": -3.7, "ε2": 15}, "dip_in_reflectance": {"wavelength_nm": 520, "reflectance_percent": 42}, "interband_ε2": {"0.5 eV": 59, "0.75 eV": 48, "1 eV": 53, "1.25 eV": 46, "1.5 eV": 20, "2 eV": 14, "3 eV": 15, "5 eV": 7.7}, "plasmonic_quality_−ε1/ε2_at_633_nm": 0.25, "colour_CIELAB": {"L*": 74, "a*": 10, "b*": 3, "C*": 10}, "sunlight_absorbed_by_an_opaque_piece_percent": 38, "daylight_through_a_10_nm_film_percent": 34, "width_of_hyperbolic_range_eV": 0.0, "absorption_of_a_small_sphere_in_water_um2_per_um3": {"400 to 700 nm": 17, "700 to 1350 nm": 4.5}, "mean_interband_ε2_from_800_to_2500_nm": 45}, "structure": {"cell": {"a": 5.478, "c": 3.018}, "sites": [["Tb", "1a", 0, 0, 0], ["Ru", "3g", 0.5, 0, 0.5], ["B", "2c", "1/3", "2/3", 0]], "relaxed_in": "r²SCAN", "starting_structure": "a measured one from the Crystallography Open Database"}, "ground_state": {"method": "r²SCAN", "program": "our DFT code", "energy_above_hull_meV_per_atom": 3, "magnetic_order_without_4f_moments": "none"}, "notes_on_the_results": {"notes": ["Our DFT code found the electrons' ground state again for the spectrum, with its own PAW datasets, at the structure that an earlier build had relaxed. The spectrum's ε₁ includes, at each photon energy, the part from the empty bands above those that are summed, and from the atoms' cores where their datasets allow that.", "The free electrons' plasma energy is 4.55 eV (4.0 across c and 5.5 along c). The plasmon is given for light polarised along c, where the crystal conducts best. That polarisation's ε₁ first rises through zero at 1.50 eV, but with an ε₂ of 9.5 that is too damped to count as a plasmon. The lowest zero that is sharp, or has little loss, is the plasmon at 16.88 eV.", "Up to 8 eV, the mean ε₂ of the transitions between bands has a local peak of 15 at 3.0 eV. For light polarised along c, the ε₂ of the transitions between bands is already over 1 at 0.3 eV, the lowest energy that is looked at, so no onset is given. A clear window, in which it stays under 1 just above the plasmon, is looked for only where the plasmon lies under 5 eV.", "At 633 nm, by axis, ε is −6.6 + 8.9i across c and 2.0 + 27i along c. Depending on the polarisation, it reflects 60% across c and 57% along c, a contrast of 3 points.", "Between 0.5 and 5 eV, a small sphere of it in water absorbs with its most prominent peak at 2.10 eV, where its cross-section for each volume is 21 μm² per μm³ and ε is −2.4 + 8.5i for the polarisation that absorbs most. By 5 eV that cross-section has risen further, to 64. The sphere's plasmon needs ε₁ near −3.5 and a small ε₂.", "From 6.38 eV to 8 eV, the highest that is looked at, ε₁ is negative for one polarisation and positive for another, and that is the widest of several such stretches. But to count as hyperbolic it has to be larger in size than ε₂ in both, and no such range is 0.05 eV wide. Within that stretch it comes nearest at 7.57 eV, where ε is 1.4 + 6.5i across c and −1.9 + 8.9i along c.", "The 4f electrons of Tb are held in the core, so their absorption is missing.", "The remaining notes are on the crystal's structure and ground state.", "Tb is calculated as trivalent, with its 4f electrons held in the core, so their moment and levels are left out. For the structure and ground state, its PAW file is pslibrary's, regenerated with an added f projector that was set by agreement with VASP."]}, "run_times": {"this_property": ["Our DFT code, r²SCAN single point with independent-particle optics (6 atoms, 896 k-points, 47 empty bands, k·p interpolation between the k-points): 36 s on 16 vCPUs (Intel Xeon)."]}}